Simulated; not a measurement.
{"formula": "C19H14Au2Cl2NP", "space_group": "P-1", "property": "Mössbauer parameters", "of": {"nucleus": "197Au"}, "method": {"name": "r²SCAN+rVV10", "program": "dft", "known_error": "Those of linear gold(I) were 11 to 38% too small, and those of square-planar gold(III) up to 1.9 mm/s off, most of all where the measured one is near zero."}, "notes": ["Spin–orbit coupling is left out, which can move the gradients at and beside Au. In our tests it moved some heavy elements' by next to nothing, and Bi's in Bi₂Se₃ by over half.", "The line was fitted to shifts from −1.47 to +2.45 mm/s, so one outside that range may be further off.", "The remaining notes are on the crystal's structure and ground state.", "In a crystal of molecules, the gap in r²SCAN+rVV10 was typically 35 to 45% narrower than by G₀W₀ in our tests."], "structure": {"cell": {"a": 9.596, "b": 9.648, "c": 10.428, "alpha": 79.21, "beta": 80.53, "gamma": 81.98}, "sites": [["N", "2i", 0.0031, 0.2711, 0.4504], ["H", "2i", 0.0627, 0.0557, 0.1242], ["H", "2i", 0.0943, 0.0696, 0.6284], ["H", "2i", 0.1156, 0.2476, 0.9108], ["H", "2i", 0.1466, 0.532, 0.818], ["H", "2i", 0.1674, 0.0222, 0.8858], ["H", "2i", 0.3082, 0.8934, 0.5909], ["H", "2i", 0.2885, 0.2475, 0.7074], ["H", "2i", 0.3776, 0.6124, 0.8224], ["H", "2i", 0.3753, 0.0838, 0.1833], ["H", "2i", 0.3886, 0.8587, 0.858], ["H", "2i", 0.3927, 0.6448, 0.0958], ["H", "2i", 0.4328, 0.3604, 0.1074], ["H", "2i", 0.4478, 0.9037, 0.3691], ["H", "2i", 0.4671, 0.6935, 0.2975], ["Au", "2i", 0.1285, 0.5436, 0.2068], ["Au", "2i", 0.2518, 0.5127, 0.4809], ["C", "2i", 0.0271, 0.7314, 0.849], ["C", "2i", 0.033, 0.8702, 0.8672], ["C", "2i", 0.0951, 0.6475, 0.5255], ["C", "2i", 0.1202, 0.1747, 0.4277], ["C", "2i", 0.1514, 0.6386, 0.8349], ["C", "2i", 0.1581, 0.0711, 0.5323], ["C", "2i", 0.163, 0.9146, 0.8718], ["C", "2i", 0.1982, 0.1825, 0.3005], ["C", "2i", 0.2237, 0.2688, 0.9108], ["C", "2i", 0.2643, 0.3008, 0.0233], ["C", "2i", 0.2769, 0.9741, 0.5103], ["C", "2i", 0.2816, 0.6843, 0.838], ["C", "2i", 0.2872, 0.8223, 0.8564], ["C", "2i", 0.3152, 0.0822, 0.281], ["C", "2i", 0.321, 0.2698, 0.7957], ["C", "2i", 0.3551, 0.9798, 0.3852], ["C", "2i", 0.4027, 0.3329, 0.0202], ["C", "2i", 0.4584, 0.302, 0.793], ["C", "2i", 0.4996, 0.3318, 0.906], ["P", "2i", 0.14, 0.3214, 0.1704], ["Cl", "2i", 0.1169, 0.7823, 0.2163], ["Cl", "2i", 0.437, 0.3498, 0.428]], "relaxed_in": "r²SCAN+rVV10", "starting_structure": "a measured one from the Crystallography Open Database"}, "values": {"sites": {"Au1": {"isomer_shift_mm_per_s": null, "quadrupole_splitting_mm_per_s": -6.16, "Vzz_1e21_V_per_m2": -57.9, "asymmetry": 0.13, "Vzz_axis": "along its bonds to Cl and P"}, "Au2": {"isomer_shift_mm_per_s": null, "quadrupole_splitting_mm_per_s": -6.79, "Vzz_1e21_V_per_m2": -63.9, "asymmetry": 0.1, "Vzz_axis": "towards a neighbouring C"}}}, "ground_state": {"method": "r²SCAN+rVV10", "program": "dft", "energy_above_hull_meV_per_atom": 233, "magnetic_order": "none"}, "notes_on_the_results": {"notes": ["The parameters are for atoms at rest. Velocities are for the γ ray of 77.3 keV. The splitting has the sign of eQVzz, for the ground level's tabulated quadrupole moment Q of +547 mb (Stone, IAEA, INDC(NDS)-0833, 2021). A site's number counts its element's sites in the structure's order.", "At Au1 the isomer shift comes out as +3.60 mm/s.", "At Au2 the isomer shift comes out as +3.33 mm/s.", "By Löwdin's projections in the DFT code, Au1's d orbitals hold 9.66 electrons, and dxy + dx²−y² − (dxz + dyz)/2 − dz² is +0.26, with z along the axis of Vzz; Au2's d orbitals hold 9.50 electrons, and dxy + dx²−y² − (dxz + dyz)/2 − dz² is +0.38, with z along the axis of Vzz. These counts move charge from anions to cations, so they compare only between sites with like neighbours, and to about 0.03 electron. A positive imbalance makes Vzz more positive, but uneven p orbitals, which aren't counted, often outweigh it.", "The isomer shift is against a source in Pt, from the density at the nucleus by a straight line that is fitted to the measured shifts of 12 sites. It misses those by nearly a fifth of their range, so the shift isn't given as a value.", "The remaining notes are on the crystal's structure and ground state.", "Its volume ends 6% smaller than in the measured structure from which it began. The calculation leaves out thermal and zero-point expansion."]}, "run_times": {"this_property": ["r²SCAN+rVV10 single point with electric field gradients (78 atoms, 48 k-points): 82 s on 4 vCPUs (Intel Xeon).", "r²SCAN+rVV10 single point (78 atoms, 48 k-points): 54 s on 16 vCPUs (AMD EPYC).", "Together these used 20 vCPU-minutes."]}}